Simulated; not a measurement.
{"formula": "Nb6MoFe", "space_group": "I4/mmm", "property": "Bader charges", "method": {"name": "r²SCAN, with Bader's analysis of the density", "program": "our DFT code", "known_error": "In our tests on over 100 crystals, our DFT code's and VASP's mean charges of an element differed by 0.01 e in the median, and by about 0.3 e at most, in perchlorates, where our DFT code's match a calculation with all the electrons."}, "notes": ["Sites are numbered by element in the order of the structure's list, and are given only where an element's atoms differ by 0.05 e or more.", "A Bader charge is not an oxidation state: in a salt it's usually smaller, and in an alloy it also counts how the atoms share the space.", "Our own script averages the atoms' charges, and gives any maximum of the density on a bond between two like atoms of a non-metal or metalloid to those atoms.", "Electrons between the atoms, as in an electride, count as an atom's unless the density has a maximum there.", "The remaining notes are on the crystal's structure and ground state.", "r²SCAN puts the magnetic metals Cr, Fe and Co too low in energy beside many of their compounds, so one that has been made can seem unstable, most of all where that element is among its competing phases.", "r²SCAN can give a metal moments that are too large, or that the real one lacks, and can choose the wrong order."], "structure": {"cell": {"a": 4.55, "c": 13.03}, "sites": [["Nb", "4e", 0, 0, 0.2489], ["Nb", "8g", 0, 0.5, 0.1197], ["Mo", "2a", 0, 0, 0], ["Fe", "2b", 0, 0, 0.5]], "relaxed_in": "r²SCAN", "starting_structure": "a calculated one from the Alexandria database"}, "values": {"mean_charges_e": {"Nb": 0.22, "Mo": -0.69, "Fe": -0.64}, "charges_of_unlike_sites_e": {"Nb1": 0.01, "Nb2": 0.33}, "mean_basin_volumes_Å3": {"Nb": 16.8, "Mo": 18.7, "Fe": 15.4}}, "ground_state": {"method": "r²SCAN", "program": "our DFT code", "energy_above_hull_meV_per_atom": 47, "magnetic_order": "antiferromagnetic"}, "run_times": {"this_property": ["Our DFT code, r²SCAN single point with Bader charges (16 atoms, 400 k-points, spin-polarised): 57 s on 16 vCPUs (AMD EPYC)."]}}